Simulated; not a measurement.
{"formula": "Hg3CdS4", "space_group": "I-42m", "property": "surface energy and band edges", "of": {"face": "(1 1 0)", "termination": "half a plane of Hg2S2, with HgCdS2 at 2.09 Å beneath it as cut"}, "method": {"name": "r²SCAN+rVV10 on a slab", "program": "dft"}, "notes": ["The cut leaves half of one plane on each side, and a face that ends in a whole plane can have very different values.", "The cut breaks 8.2 Hg–S (2.55 Å) and 4.1 Cd–S (2.53 Å) bonds per nm², for the two new faces together.", "The slab is bare and stoichiometric. A learned potential (PET-OMat) chose its cut and starting positions, from which r²SCAN+rVV10 relaxed it.", "The values leave out spin–orbit coupling.", "The remaining notes are on the crystal's structure and ground state.", "The ground state's two gaps alone don't show whether spin–orbit coupling has inverted the bands."], "caution": "Some of these results are doubtful; see the notes after them.", "structure": {"cell": {"a": 5.883, "c": 11.767}, "sites": [["Hg", "2a", 0, 0, 0], ["Hg", "4d", 0, 0.5, 0.25], ["Cd", "2b", 0, 0, 0.5], ["S", "8i", 0.2484, 0.2484, 0.3758]], "relaxed_in": "r²SCAN+rVV10", "starting_structure": "a calculated one from the Alexandria database", "slab": {"atoms": 24, "thickness_A": 12.5, "surface_cell": {"a": 7.21, "b": 7.21, "gamma": 109.5}}}, "values": {"surface_energy_J_per_m2": null, "ionisation_energy_eV": null, "electron_affinity_eV": null}, "ground_state": {"method": "r²SCAN+rVV10", "program": "dft", "energy_above_hull_meV_per_atom": 35, "magnetic_order": "none"}, "notes_on_the_results": {"notes": ["More than 3.5 Å below the face, neighbouring atoms move 0.5 Å against each other as the slab relaxes, so it may no longer be a piece of this crystal. So its figures are unreliable, and none is given as a value.", "The remaining notes are on the crystal's structure and ground state.", "In r²SCAN+rVV10, a gap as narrow as this crystal's is often half the real one, or less."], "on_the_method": {"known_error": "None applies, since it gives no value."}}, "run_times": {"this_property": ["The learned potential PET-OMat, first guess at the structure, which DFT may not use (8 atoms): 15 s on 4 vCPUs (Intel Xeon).", "The learned potential PET-OMat, screening and relaxations of candidate slabs, 3 runs (at most 128 atoms): from 39 s (1 face) to 3.3 min (13 faces) on 16 vCPUs (Intel Xeon), summing to 5.4 min.", "r²SCAN+rVV10 relaxation in a fixed cell (24 atoms, 16 k-points, cell with vacuum, 4 steps): 4 s on one H100 GPU.", "r²SCAN+rVV10 relaxation in a fixed cell, 5 runs (cell with vacuum): from 16 s (32 atoms, 16 k-points, 2 steps) to 2.3 min (64 atoms, 8 k-points, 7 steps) on 16 vCPUs (AMD EPYC), summing to 5.4 min.", "r²SCAN+rVV10 relaxation in a fixed cell (24 atoms, 16 k-points, cell with vacuum, 7 steps): 3.6 min on 4 vCPUs (Intel Xeon Platinum 8488C).", "r²SCAN+rVV10 single point, 9 runs: from 15 s (8 atoms, 144 k-points) to 2.7 min (40 atoms, 16 k-points, cell with vacuum) on 4 vCPUs, summing to 9.2 min.", "r²SCAN+rVV10 single point (24 atoms, 9 k-points, cell with vacuum): 3 s on one H100 GPU.", "r²SCAN+rVV10 single point, 4 runs (cell with vacuum): from 30 s (40 atoms, 16 k-points) to 75 s (64 atoms, 15 k-points) on 16 vCPUs (AMD EPYC), summing to 3.4 min.", "r²SCAN+rVV10 single point with band energies, 3 runs (cell with vacuum): from 50 s (32 atoms, 25 k-points, bands at 28 k-points) to 3.5 min (64 atoms, 15 k-points, bands at 18 k-points) on 16 vCPUs (AMD EPYC), summing to 5.2 min.", "r²SCAN+rVV10 single point with band energies, 2 runs (8 atoms, bands at 1 k-point): 7 s (75 k-points) and 23 s (5×5×5 k-mesh) on 4 vCPUs.", "HSE06 single point (8 atoms, 75 k-points): 13 s on 16 vCPUs (Intel Xeon 6975P-C).", "HSE06 single point with band energies (8 atoms, 75 k-points, bands at 3 k-points): 22 s on 16 vCPUs (AMD EPYC).", "HSE06 single point, 2 runs (24 atoms, 9 k-points, cell with vacuum): 4.4 to 9.6 min each on 16 vCPUs.", "HSE06 single point (48 atoms, 6 k-points, cell with vacuum): 44 min on 32 vCPUs (AMD EPYC).", "Together these used 33 vCPU-hours and 7 s of an H100.", "These runs were for 4 cuts of its faces together."]}}